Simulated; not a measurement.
{"subject": "Segregation of Si in place of Al to the Σ3 (112)[1-10] symmetric tilt boundary of NiAl (CsCl type)", "series": ["Guests in place of Al at the Σ3 (112)[1-10] symmetric tilt boundary of NiAl (CsCl type), in which the guest changes", "Si in place of Al at the grain boundaries of NiAl (CsCl type), in which the boundary changes"], "method": "Plane-wave PAW r²SCAN, at a cutoff of 480 eV, with no spin–orbit coupling, zero-point energy or entropy. The periodic cell has 176 sites and one guest for every 0.80 nm² of the boundary, 9.5 Å from its images. Its size is fixed, and its second boundary, whose atoms are held, is 13.0 Å away. The learned potential PET-MAD proposed forms at the boundary from 33 starts. r²SCAN relaxed 4 of those forms, mostly the likeliest to be lowest. The perfect crystal, in a cell of 128 sites, was searched likewise. Throughout, the perfect crystal included, the guest replaces one Al atom. It may prefer another sort of site, which isn't compared here. A guest beside a vacancy wasn't tried, and a large one may lie lower there. Relaxations ran to 0.015 eV/Å, looser than the program's default, on 5 k-points with a Gaussian smearing of 0.25 eV. Each energy is a single point on 29 k-points, at a smearing of 0.15 eV, with a search for lower electronic states, extrapolated to no smearing. In those the program solves a few k-points and interpolates to the rest, which isn't its default, and the search's trials take a coarser mesh. The other cells' meshes are about as dense. The other methods are such single points on r²SCAN's lowest structures, scaled to their own volume of NiAl: PBEsol (360 eV, lengths × 0.9993) and RPBE (360 eV, lengths × 1.0186). Neighbours are an element's atoms up to 1.25 times as far as its nearest. A Bader charge is left out where the program warned that the basins are ill-defined. A segregation energy is a form's energy less that of the guest's lowest form in the perfect crystal, so a negative one means that the boundary binds it. Whether the guest would dissolve or precipitate isn't tested.", "known_errors": "In our tests on 6 cases in conducting compounds, twice the area moved the lowest segregation energy by 0.03 eV on average (3% of the mean size, and at most 0.05 eV), and the change in the work of separation by 0.02 eV on average (2% of the mean size, and at most 0.03 eV). Harder searches on other potentials found a form over 0.05 eV lower, in the bulk or at the boundary, in 1 of 20 random cases, and on the faces in 1 of 20. The wider cells were of NiAl, RuAl and TiN, the searches were in those, ZrN and TaN, and neither had a silicide or an antisite.", "lab_check": "Too few measurements could be compared to pass or fail our segregation energies in conducting compounds. Against the only one, a loosely measured free energy in NiAl, r²SCAN bound the guest too strongly, by 438% of the measured size.", "clean_boundary": {"method": "r²SCAN", "crystal": "CsCl type", "sigma": 3, "disorientation_deg": 60.0, "energy_J_m2": 0.427, "excess_volume_A": 0.12, "work_of_separation_J_m2": 3.9, "roomiest_hole_radius_A": 1.81, "roomiest_hole_radius_in_the_bulk_A": 1.6, "repeat_in_coincidence_cells": 1, "found_by": "A search of 1,011 trials on interatomic potentials, ranked by the learned PET-MAD, varied the grains' slide, the boundary's number of atoms and its repeat, at the crystal's composition. r²SCAN relaxed the lowest candidates, and this is the lowest of those that ended soundly, or the simplest that ties with it."}, "in_the_perfect_crystal": [{"form": "in place of Al", "r²SCAN": {"site_without_the_guest": {"neighbours": "8 Ni at a mean 2.48 Å and 6 Al at a mean 2.86 Å", "Voronoi_volume_A3": 11.7}, "guest_to_neighbours_A": {"Ni": [2.4, 2.4, 2.4, 2.4, 2.4, 2.4, 2.4, 2.4], "Al": [2.89, 2.89, 2.89, 2.89, 2.89, 2.89]}, "guest_Voronoi_volume_A3": 11.0, "largest_move_of_the_host_A": 0.08, "guest_Bader_charge_e": 0.16}}], "at_the_boundary": [{"form": "in place of Al, 1.3 Å from the plane", "such_places_per_nm2": 9.96, "r²SCAN": {"site_without_the_guest": {"neighbours": "7 Ni at a mean 2.48 Å and 6 Al at a mean 2.82 Å", "Voronoi_volume_A3": 12.1}, "guest_to_neighbours_A": {"Ni": [2.34, 2.34, 2.34, 2.35, 2.44, 2.48, 2.48], "Al": [2.6, 2.8, 2.84, 2.84, 2.97, 2.97]}, "guest_Voronoi_volume_A3": 11.3, "largest_move_of_the_host_A": 0.1, "guest_Bader_charge_e": -0.05, "segregation_energy_eV": -0.09}}, {"form": "in place of Al, 2.4 Å from the plane (the tightest site)", "such_places_per_nm2": 9.96, "r²SCAN": {"site_without_the_guest": {"neighbours": "8 Ni at a mean 2.48 Å and 6 Al at a mean 2.86 Å", "Voronoi_volume_A3": 11.7}, "guest_to_neighbours_A": {"Ni": [2.36, 2.36, 2.4, 2.41, 2.41, 2.41, 2.41, 2.45], "Al": [2.86, 2.86, 2.88, 2.89, 2.89, 2.94]}, "guest_Voronoi_volume_A3": 11.0, "largest_move_of_the_host_A": 0.09, "segregation_energy_eV": -0.03}}, {"form": "in place of Al, 3.6 Å from the plane", "such_places_per_nm2": 9.96, "r²SCAN": {"site_without_the_guest": {"neighbours": "8 Ni at a mean 2.48 Å and 6 Al at a mean 2.86 Å", "Voronoi_volume_A3": 11.7}, "guest_to_neighbours_A": {"Ni": [2.36, 2.38, 2.39, 2.4, 2.4, 2.42, 2.42, 2.43], "Al": [2.82, 2.89, 2.89, 2.9, 2.9, 2.9]}, "guest_Voronoi_volume_A3": 10.9, "largest_move_of_the_host_A": 0.1, "segregation_energy_eV": -0.02}}, {"form": "in place of Al, on the plane (the roomiest site)", "such_places_per_nm2": 4.98, "r²SCAN": {"site_without_the_guest": {"neighbours": "8 Ni at a mean 2.51 Å and 6 Al at a mean 2.91 Å", "Voronoi_volume_A3": 12.3}, "guest_to_neighbours_A": {"Ni": [2.38, 2.38, 2.4, 2.43, 2.47, 2.47, 2.47, 2.47], "Al": [2.92, 2.92, 2.96, 2.96, 2.96, 2.96]}, "guest_Voronoi_volume_A3": 11.6, "largest_move_of_the_host_A": 0.12, "guest_Bader_charge_e": 0.15, "segregation_energy_eV": 0.03}}], "lowest_form": {"segregation_energy_eV": {"r²SCAN": -0.09, "PBEsol": -0.09, "RPBE": -0.11}, "agreement": "The methods agree on the sign. In r²SCAN, PBEsol and RPBE the boundary binds the guest. They span 0.02 eV, or 18% of the largest."}, "cohesion": {"method": "The cell is parted at a weak cut, though not the weakest, by 13 Å of vacuum, with a dipole correction, and relaxed. The change in the work of separation is the guest's energy on the faces less that in its lowest form at the boundary (Rice and Wang's measure), so a positive one strengthens it and a negative one embrittles it. This is ideal brittle parting, with no plasticity, and it matters only as far as the guest gathers there. r²SCAN relaxed 3 of the potential's forms on the faces.", "lab_check": "Too few measurements could be compared to pass or fail our changes to cohesion in conducting compounds. r²SCAN had the right sign for 0 of 2 guests that mechanical tests find to strengthen NiAl's boundaries, or for 2 of 2 with the guest left where the cut finds it. No other compound was checked.", "with_the_guest_in_its_lowest_form_on_or_just_under_either_face": {"form": "in place of Al, in the outermost plane of a face that ends in Al and Ni", "r²SCAN": {"site_without_the_guest": {"neighbours": "5 Ni at a mean 2.47 Å and 3 Al at a mean 2.81 Å"}, "guest_to_neighbours_A": {"Ni": [2.35, 2.36, 2.39, 2.4, 2.43], "Al": [2.73, 2.73, 2.81]}, "largest_move_of_the_host_A": 0.09, "guest_Bader_charge_e": -0.11, "change_in_work_function_eV": 0.12, "segregation_energy_eV": -0.45}, "change_in_work_of_separation_eV_per_guest": {"r²SCAN": -0.36, "PBEsol": -0.25, "RPBE": -0.35}, "at_this_coverage": {"r²SCAN": {"J_m2": -0.07, "percent_of_the_clean_work": -1.8}}, "agreement": "The methods agree on the sign. In r²SCAN, PBEsol and RPBE it lowers the work of this parting, which may not be the easiest. They span 0.11 eV, or 31% of the largest."}, "with_the_guest_left_where_that_cut_finds_it": "the same form"}, "structure": {"about": "The lowest form at the boundary, relaxed in r²SCAN, in Å, from the guest outwards. The boundary is normal to z.", "cell": [[8.1, 4.96, 0.0], [-8.1, 4.96, 0.0], [0.0, 0.0, 25.951]], "atoms": "Si 0.00 0.00 0.00; Ni 0.00 -0.81 -2.19; Ni -1.96 0.82 -0.98; Ni 1.97 0.82 -0.97; Ni 0.00 -2.35 0.08; Ni 0.00 2.44 0.08; Ni 1.96 -0.79 1.29; Ni -1.97 -0.79 1.29; Al 0.00 0.07 2.59; Al 0.00 1.67 -2.24; Al -2.04 -1.66 -1.06; Al 2.04 -1.66 -1.06; Al -2.03 1.69 1.35; Al 2.03 1.69 1.35; Ni 0.00 -2.40 2.60; Ni 0.00 2.58 2.61; Al -2.02 0.01 -3.38; Al 2.02 0.01 -3.38; Al 0.00 -3.29 -2.22; Al -2.02 3.31 -1.05; Al 2.02 3.31 -1.05; Al -4.04 0.01 0.02; Al 4.04 0.01 0.02; Al -2.02 -3.28 1.33; Al 2.02 -3.28 1.33; Ni 2.01 0.88 3.68; Ni -2.01 0.88 3.68; Al 2.02 -1.61 3.70; Al -2.02 -1.61 3.70; Ni 0.00 0.83 -4.55; Ni -2.03 -2.48 -3.39; Ni 2.03 -2.48 -3.40; Ni -2.02 2.49 -3.41; Ni 2.02 2.49 -3.41; Ni 0.00 4.13 -2.25; Ni -4.05 -0.85 -2.25; Ni 4.05 -0.85 -2.25; Ni -4.05 -2.44 0.07; Ni 4.06 -2.44 0.07; Al 4.04 0.05 2.63; Al -4.04 0.05 2.63; Al 0.00 -1.64 -4.56; Al -4.03 1.65 -2.22; Al 4.03 1.65 -2.22; Al 0.00 4.96 0.04; Ni 0.00 -0.79 4.89; Al 0.00 1.70 4.89; Ni 4.05 -2.39 2.59; Ni -4.05 -2.39 2.59; Al 2.03 3.35 3.72; Al -2.03 3.35 3.72; Al 0.00 -4.90 2.64; Al 0.00 3.32 -4.58; Al 0.00 -3.26 4.89; Ni -4.04 0.82 -4.54; Ni 4.05 0.82 -4.54; Ni 0.00 -4.13 -4.55; Ni 2.02 -0.79 -5.75; Ni -2.02 -0.79 -5.75; Ni -6.07 0.84 -1.01; Ni 6.08 0.84 -1.01; Ni 6.07 -0.80 1.33; Ni -6.07 -0.80 1.33; Al -2.02 1.68 -5.73; Al 2.02 1.68 -5.73; Al -4.05 -1.65 -4.58; Al 4.05 -1.65 -4.58; Al -2.02 0.04 6.05; Al 2.02 0.04 6.05; Ni 4.05 -0.80 4.91; Ni -4.05 -0.80 4.91; Ni 0.00 4.16 4.91; Al -4.05 1.70 4.89; Al 4.05 1.70 4.89; Ni -2.03 -2.44 6.06; Ni 2.03 -2.44 6.06; Ni -2.02 2.51 6.07; Ni 2.03 2.51 6.07; Al -2.03 -3.28 -5.73; Al 2.03 -3.28 -5.73; Al 0.00 0.02 -6.91; Al -6.07 0.01 -3.39; Al 6.08 0.01 -3.39; Ni 6.07 0.89 3.69; Ni -6.07 0.88 3.69; Ni 0.00 0.85 7.21; Ni 0.00 -2.45 -6.90; Ni 0.00 2.51 -6.91; Al 0.00 -1.62 7.23; Al 0.00 3.34 7.24; Al -4.05 0.02 -6.91; Al 4.05 0.02 -6.91; Ni 0.00 -4.11 7.21; Ni -4.05 0.85 7.21; Ni 4.05 0.85 7.21; Ni -2.02 0.86 -8.06; Ni 2.03 0.86 -8.06; Ni -4.05 -2.45 -6.91; Ni 4.05 -2.45 -6.91; Ni -6.07 -0.79 -5.76; Ni 6.07 -0.79 -5.76; Al -4.05 -1.62 7.24; Al 4.05 -1.62 7.24; Al -2.02 -1.63 -8.08; Al 2.02 -1.63 -8.08; Al 0.00 -4.93 -6.91; Al -6.07 0.04 6.06; Al 6.07 0.04 6.06; Ni -2.02 -0.78 8.42; Ni 2.02 -0.78 8.42; Al -2.02 1.70 8.40; Al 2.03 1.70 8.40; Al -2.03 3.33 -8.08; Al 2.03 3.33 -8.08; Al -2.02 -3.26 8.39; Al 2.03 -3.26 8.39; Ni 0.00 -0.81 -9.29; Al 0.00 1.68 -9.26; Al 0.00 0.04 9.58; Al 0.00 -3.28 -9.26; Ni 0.00 -2.44 9.57; Ni 0.00 2.52 9.57; Ni -6.07 0.86 -8.06; Ni 6.07 0.86 -8.06; Ni -4.05 -0.81 -9.29; Ni 4.05 -0.81 -9.29; Ni 0.00 4.15 -9.29; Al -4.05 1.68 -9.26; Al 4.05 1.68 -9.26; Al -4.05 0.04 9.58; Al 4.05 0.04 9.58; Ni -6.07 -0.77 8.42; Ni 6.07 -0.77 8.42; Al -2.02 0.02 -10.34; Al 2.03 0.02 -10.34; Ni -4.05 -2.44 9.57; Ni 4.05 -2.44 9.57; Al 0.00 -4.92 9.58; Ni -2.02 2.47 -10.38; Ni 2.03 2.47 -10.38; Ni -2.02 -2.49 -10.38; Ni 2.03 -2.49 -10.38; Ni -2.02 0.87 10.72; Ni 2.03 0.87 10.72; Al -2.02 -1.62 10.74; Al 2.03 -1.62 10.74; Al -2.02 3.34 10.75; Al 2.03 3.34 10.75; Ni 0.00 0.86 -11.64; Al 0.00 -1.62 -11.64; Ni 0.00 -0.81 11.95; Al -6.07 0.02 -10.34; Al 6.08 0.02 -10.34; Al 0.00 1.68 11.92; Al 0.00 3.34 -11.64; Ni 0.00 -4.10 -11.64; Ni -6.07 0.87 10.72; Ni 6.08 0.87 10.72; Ni -4.05 0.86 -11.64; Ni 4.05 0.86 -11.64; Al 0.00 -3.28 11.92; Al -4.05 -1.62 -11.64; Al 4.05 -1.62 -11.64; Ni -4.05 -0.81 11.95; Ni 4.05 -0.81 11.95; Ni 0.00 4.15 11.95; Al -4.05 1.68 11.92; Al 4.05 1.68 11.92; Al -2.02 0.02 -12.95; Al 2.03 0.02 -12.95; Ni -2.02 2.47 -12.90; Ni 2.03 2.47 -12.90; Ni -2.02 -2.49 -12.90; Ni 2.03 -2.49 -12.90; Al -6.07 0.02 -12.95; Al 6.08 0.02 -12.95"}, "run_times": ["relaxations with the learned potential PET-MAD, which propose the guest's sites, 3 runs (128 to 176 atoms): 37 to 137 s each on 16 vCPUs (AMD EPYC, Intel Xeon).", "r²SCAN relaxation, 9 runs (128 to 176 atoms): 86 to 403 s each on 8 vCPUs (AMD EPYC).", "r²SCAN single point, with a search for lower electronic states, in the DFT code, 4 runs (128 to 176 atoms): 30 to 70 s each on one H200.", "r²SCAN single point, with a search for lower electronic states, in the DFT code, 5 runs (128 to 176 atoms): 253 to 1,017 s each on 16 vCPUs (AMD EPYC).", "PBEsol stresses of the perfect crystal, for its lattice, in the DFT code (2 atoms): 5 s on 16 vCPUs (AMD EPYC).", "PBEsol single point, with a search for lower electronic states, in the DFT code (128 atoms): 19 s on one H100.", "PBEsol single point, with a search for lower electronic states, in the DFT code, 3 runs (128 to 176 atoms): 56 to 456 s each on 16 vCPUs (AMD EPYC).", "RPBE stresses of the perfect crystal, for its lattice, in the DFT code (2 atoms): 7 s on 16 vCPUs (AMD EPYC).", "RPBE single point, with a search for lower electronic states, in the DFT code, 3 runs (128 to 176 atoms): 20 to 46 s each on one H200.", "RPBE single point, with a search for lower electronic states, in the DFT code, 3 runs (128 to 176 atoms): 88 to 394 s each on 16 vCPUs (AMD EPYC).", "PBEsol single point, with a search for lower electronic states, in the DFT code, 2 runs (176 atoms): 29 to 33 s each on one H200.", "r²SCAN relaxation, 4 runs (176 atoms): 11 to 23 s each on one H200."]}